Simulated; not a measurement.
{"formula": "Ce3Au6Sn5", "space_group": "Pmmn", "property": "electric field gradients and quadrupole couplings", "method": {"name": "r²SCAN", "program": "dft", "known_error": "These runs use the DFT code's usual PAW data, as the ground state did."}, "notes": ["The gradients are for atoms at rest. Vzz is the tensor's principal value of largest size. A coupling is the size of eQVzz/h, for the isotope's tabulated quadrupole moment Q (Stone, IAEA, INDC(NDS)-0833, 2021). A site's number counts its element's sites in the structure's order.", "Spin–orbit coupling is left out, which can move the gradients at and beside Ce, Au and Sn. In our tests it moved some heavy elements' by next to nothing, and Bi's in Bi₂Se₃ by over half.", "The gradients are those of the magnetic state, whose order, uneven filling of the orbitals or slight distortion can give a site a gradient or an asymmetry that the structure's symmetry forbids. Where it makes a site's atoms differ, the largest is given. An NQR line leaves out the hyperfine field of that order, which would split it.", "The remaining notes are on the crystal's structure and ground state.", "r²SCAN leaves the 4f electron of trivalent Ce at the Fermi level, which can make an insulator a metal. A partly filled 4f shell has several states in r²SCAN, and a calculation can end in one that is up to 0.1 eV per atom above the lowest.", "r²SCAN can give a metal moments that are too large, or that the real one lacks, and can choose the wrong order."], "caution": "Some of these results are doubtful; see the notes after them.", "values": {"sites": {"Ce1": {"Vzz_1e21_V_per_m2": null}, "Ce2": {"Vzz_1e21_V_per_m2": null}, "Au1": {"Vzz_1e21_V_per_m2": -5.44, "asymmetry": 0.33, "Vzz_axis": "along b", "isotope": "197Au", "quadrupole_coupling_size_MHz": 72.0, "highest_NQR_line_MHz": 36.6}, "Au2": {"Vzz_1e21_V_per_m2": 6.22, "asymmetry": 0.85, "Vzz_axis": "along a", "isotope": "197Au", "quadrupole_coupling_size_MHz": 82.2, "highest_NQR_line_MHz": 45.8}, "Au3": {"Vzz_1e21_V_per_m2": -13.2, "asymmetry": 0.79, "Vzz_axis": "at 61° to its shortest bond (to Sn)", "isotope": "197Au", "quadrupole_coupling_size_MHz": 174, "highest_NQR_line_MHz": 95.8}, "Au4": {"Vzz_1e21_V_per_m2": 4.47, "asymmetry": 0.52, "isotope": "197Au", "quadrupole_coupling_size_MHz": 59.1, "highest_NQR_line_MHz": 30.9}, "Sn1": {"Vzz_1e21_V_per_m2": 14.6, "asymmetry": 0.7}, "Sn2": {"Vzz_1e21_V_per_m2": 19.2, "asymmetry": 0.74}, "Sn3": {"Vzz_1e21_V_per_m2": 4.43, "asymmetry": 0.67}}}, "structure": {"origin_choice": 2, "cell": {"a": 4.611, "b": 13.76, "c": 10.293}, "sites": [["Ce", "2a", 0.25, 0.25, 0.2435], ["Ce", "4e", 0.25, 0.5656, 0.2463], ["Au", "2b", 0.25, 0.75, 0.0374], ["Au", "2b", 0.25, 0.75, 0.438], ["Au", "4e", 0.25, 0.1037, 0.9758], ["Au", "4e", 0.25, 0.5892, 0.6188], ["Sn", "2a", 0.25, 0.25, 0.7773], ["Sn", "4e", 0.25, 0.1079, 0.5249], ["Sn", "4e", 0.25, 0.5874, 0.8785]], "relaxed_in": "r²SCAN", "starting_structure": "a calculated one from the Materials Project"}, "ground_state": {"method": "r²SCAN", "program": "dft", "energy_above_hull_meV_per_atom": 0, "magnetic_order": "ferrimagnetic", "kind_of_order_is_decided_in_this_method": false}, "notes_on_the_results": {"notes": ["In 10²¹ V/m², Vzz comes out as −2.57 (asymmetry 0.58) at Ce1 and +1.63 (asymmetry 0.97) at Ce2. That isn't given as a value, since the f shell may be partly filled, and this calculation can't be relied on for which of its orbitals are filled.", "At Au1, a coarser mesh of k-points changes the gradient by 8%.", "At Au4, a coarser mesh of k-points changes the gradient by 10%.", "By Löwdin's projections in the DFT code, Au1's d orbitals hold 9.67 electrons, and dxy + dx²−y² − (dxz + dyz)/2 − dz² is +0.02, with z along the axis of Vzz; Au2's d orbitals hold 9.66 electrons, and dxy + dx²−y² − (dxz + dyz)/2 − dz² is 0.00, with z along the axis of Vzz; Au3's d orbitals hold 9.63 electrons, and dxy + dx²−y² − (dxz + dyz)/2 − dz² is +0.02, with z along the axis of Vzz. These counts move charge from anions to cations, so they compare only between sites with like neighbours, and to about 0.03 electron. A positive imbalance makes Vzz more positive, but uneven p orbitals, which aren't counted, often outweigh it.", "The gradient at Au1, Au2, Au3 and Au4 is less sure than the known error says. Those of linear gold(I) were 11 to 38% too small, and those of square-planar gold(III) up to 1.9 mm/s off, most of all where the measured one is near zero.", "At Sn1, Sn2 and Sn3, a coarser mesh of k-points may change the gradient by up to a quarter, or by 0.04 × 10²¹ V/m² where it is small.", "Where the asymmetry is near 1, Vzz's sign and axis say little.", "The remaining notes are on the crystal's structure and ground state.", "The magnetic order is undecided, since the lowest states are too close to rank with confidence."]}, "run_times": {"this_property": ["r²SCAN single point with electric field gradients (28 atoms, 162 k-points, spin-polarised): 6.1 min on 16 vCPUs (Intel Xeon).", "r²SCAN single point with electric field gradients on a coarser k-mesh as a check (28 atoms, 84 k-points, spin-polarised): 7.9 min on 16 vCPUs (Intel Xeon).", "r²SCAN single point, with its SCF unconverged (28 atoms, 144 k-points, spin-polarised): 36 min on 16 vCPUs (Intel Xeon).", "r²SCAN single point (28 atoms, 144 k-points, spin-polarised): 54 min on 32 vCPUs (Intel Xeon).", "Together these used 42 vCPU-hours."]}}